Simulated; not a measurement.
{"formula": "Ba3ZrIr2O9", "space_group": "P6_3/mmc", "property": "dielectric response", "method": {"name": "r²SCAN perturbation theory, at 0 K", "program": "dft", "known_error": "In our tests against measurements, in r²SCAN, electronic permittivities were typically 5% off (81 crystals)."}, "notes": ["HSE06, or a U, can also open a gap in a crystal that is really a metal, and an insulator's response then doesn't apply to it.", "The remaining notes are on the crystal's structure and ground state.", "The ground state's two gaps alone don't show whether spin–orbit coupling has inverted the bands."], "caution": "The crystal's structure or ground state is in some doubt; see the notes after the results.", "structure": {"cell": {"a": 5.81, "c": 14.306}, "sites": [["Ba", "2b", 0, 0, 0.25], ["Ba", "4f", "1/3", "2/3", 0.0939], ["Zr", "2a", 0, 0, 0], ["Ir", "4f", "1/3", "2/3", 0.664], ["O", "6h", 0.506, 0.012, 0.25], ["O", "12k", 0.1703, 0.3406, 0.583]], "relaxed_in": "r²SCAN", "starting_structure": "a calculated one from the Materials Project"}, "values": {"static_permittivity": null, "electronic_permittivity": null, "ionic_permittivity": null, "refractive_index": null, "principal_refractive_indices": null, "birefringence": null, "reflectance_below_the_gap": null, "electronic_polarisability_Å3_per_formula_unit": null, "static_permittivity_tensor": null, "electronic_permittivity_tensor": null, "born_charges_e": null, "infrared_active_frequencies_cm-1": null, "permittivity_that_each_adds": null, "other_optical_frequencies_cm-1": null, "highest_polar_longitudinal_frequency_cm-1": null}, "ground_state": {"method": "r²SCAN", "program": "dft", "energy_above_hull_meV_per_atom": 0, "magnetic_order": "none"}, "notes_on_the_results": {"notes": ["No permittivity is given. In r²SCAN the crystal has no gap, so it screens a steady field completely.", "The crystal has no gap in r²SCAN, and a separate run found one of 1.06 eV in HSE06. In our tests on eight semiconductors of Ru or Ir, HSE06's gaps were 0.3 eV wider than measured on average, and r²SCAN's were the nearer in six. Band gap in HSE06, with spin–orbit coupling: 1.18 eV, against 1.06 eV without it. With it the least direct gap is 1.50 eV.", "The remaining notes are on the crystal's structure and ground state.", "The ground state's bands, in r²SCAN, touch or overlap only slightly, and that functional can close a real gap."]}}